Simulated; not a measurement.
{"step": "SiHCl3* → SiHCl2* + Cl*", "covered_by": "Mo*, 24 in the cell, or 17.7 a nm²", "face": "Mo₃Si(110)", "about": "Part of a network of reactions for the thermal atomic layer deposition of Mo3Si on itself. The slab was cut from the crystal at rev-vdW-DF2's lattice (a = 4.891 Å), and is 6.7 Å thick, with its lowest 44% of atoms held and Si outermost. In rev-vdW-DF2 it had the lowest surface energy of 15 endings of 5 low-index faces that aren't polar, each in its smallest cell, at chemical potentials midway between those of the film's equilibria with its two neighbouring solids. In rev-vdW-DF2's tests of this slab with Cl, CO and an adatom, a finer k-mesh than the energies' moved an energy of adsorption by up to 0.008 eV (0.5%), a wider cell (where the site was the same) by 0.005 eV (0.3%), and more held layers by 0.05 eV (3.1%), where the percentages are of those energies' mean size.", "method": "Plane-wave PAW DFT in our DFT code. rev-vdW-DF2 made the structures and vibrations, from starts that learned potentials proposed, and r²SCAN+rVV10, optB88-vdW and RPBE are single points on those structures. optB88-vdW is close kin to rev-vdW-DF2, so their agreement shows little. RPBE has no dispersion, so it binds large fragments too weakly, to the slab and to each other. A star marks what is adsorbed. Energies are electronic, with no zero-point energy unless they say so. PET-MAD ran with D3 dispersion. The slab is Mo48Si24, with its lowest 32 atoms held, in a cell of 1.35 nm² by 27.5 Å, with a dipole correction. Its k-mesh is 2×2 shifted for structures and 3×3 shifted for energies, which are extrapolated from a Gaussian smearing of 0.2 eV. Each energy had a search for lower electronic states. rev-vdW-DF2's also tested for a magnet, and the other methods have spin only where it found one. In a bond or a structure the slab's atoms are marked (s) and the layer's (l), and z is from the slab's highest atom under the layer alone. Atoms count as bonded within 1.22 times the sum of their covalent radii plus 0.1 Å, and hollows of different stacking aren't told apart. Wavenumbers are with the slab held still, so by the reduced mass the stretch of a bond to one of its atoms is too low, by up to about half where that atom is much the lighter. The layer is held still too, so the stretch of a heavy atom's bond to one of its light atoms can be several times too low. The layer serves as the surface. Its atoms stay near their places in the lowest arrangement found in which all touch the slab, and none of the slab's moves by over about 1.8 Å. Each energy is taken against that layer alone. Whatever the equation names is added to the whole layer. Whether such a layer would form, or last at a process's temperature, isn't tested here. Each reactant and product is at its lowest found, in a cell of its own with the whole layer. But SiHCl3* was sought by landing the free molecule, so a lower form may lie behind a barrier. A path may pass through such a form, and the values still count from the given one.", "the_layer_alone_in_rev-vdW-DF2": {"copies_by_their_bonds": {"Mo to 3 Mo and 3 Si": 8, "Mo to 2 Mo and 2 Si": 8, "Mo to 1 Si": 8}, "contacts_of_bonding_length_between_copies": {"Mo–Mo": 80}}, "search": "The learned potential PET-MAD began 18 scans and 40 guesses with the bonds half made, and refined the lowest. DFT tried 3 of its lowest paths, and a lower one may exist. Moves between sites are taken to be faster than the step.", "known_errors": ["Against 15 barriers of small molecules on Ru, Rh, Ir and NiAl, derived from measurements (three are those of functionals that match molecular beams, one of them RPBE), the mean absolute error was 0.41 eV (46% of the mean size) in rev-vdW-DF2, 0.50 (55%) in r²SCAN+rVV10, 0.35 (39%) in optB88-vdW and 0.16 (18%) in RPBE. On average rev-vdW-DF2 put the 7 from the gas 0.56 eV (77%) too low, the 5 splittings on the surface 0.29 eV (31%) too low and the 3 recombinations 0.28 eV (22%) too high. In rev-vdW-DF2, 29 differences between them of over 0.2 eV (0.87 on average) were 58% off, and 86% had the right sign. So rev-vdW-DF2 missed our pass mark (0.2 eV and 25%, with differences under 50% off and 85% right in sign). RPBE met it. Trends between faces are barely tested. No measured case had a halogen, a precursor or a large ligand, or was on Mo or a silicide.", "That check is of clean faces. Among spectators only two values were checked, water's binding among O on Ru and CO's barrier to burning among O on Rh (with 0.44 of a layer, against the measured 0.5), and the mean absolute error was 0.18 eV (20% of the mean size) in rev-vdW-DF2, 0.33 (37%) in r²SCAN+rVV10, 0.18 (21%) in optB88-vdW and 0.27 (30%) in RPBE. These are too few for a pass.", "A lower arrangement may exist. A fragment that is no step's reactant has seldom had such a start.", "Of 161 random states and tops on covered faces, a search twice as long from another seed found one lower by over 0.1 eV for 29 (18%), by 1.12 eV at most, and only a higher one for 25. It found one for 1 of the 2 that had none.", "In 14 random cases with no spin in the narrower cells, VASP's r²SCAN+rVV10 gave the saddles' heights over their two ends within 0.008 eV of this program's on average (1.0% of their mean size), and 0.04 eV at worst."], "outcome": "On the lowest proposed path DFT found no saddle, and its start relaxed straight to the products. The top is no stationary point: DFT relaxed it with its reacting coordinates held where PET-MAD's path was highest, and with springs on any other bond within the adsorbate that was about to part. Its distances from the slab were held too, as a first relaxation slid away from that point or was otherwise unsound.", "reaction_energy_eV": {"covered": {"rev-vdW-DF2": -3.49, "r²SCAN+rVV10": -3.76, "optB88-vdW": -3.51, "RPBE": -3.37, "range": "0.39 eV, 11% of their mean size (0.27 eV without RPBE)", "signs": "agree"}, "clean": {"rev-vdW-DF2": -1.01, "r²SCAN+rVV10": -0.93, "optB88-vdW": -0.89, "RPBE": -0.76}}, "in_rev-vdW-DF2": {"apart": {"SiHCl3*": "Cl to 1 Mo (×2)", "Cl*": "Cl to 2 Mo", "SiHCl2*": "Cl to 1 Mo (×2); Si to 1 Mo"}, "along_the_path": {"top": {"eV_against_the_top_on_the_structures_mesh": 0.0, "parting_Si2–Cl4_Å": 2.24, "bonded": "Cl to 1 Mo; Cl to 2 Mo"}, "after": {"eV_against_the_top_on_the_structures_mesh": -6.51, "parting_Si2–Cl4_Å": 4.25, "bonded": "Cl to 2 Mo (×2); Si to 6 Mo; H to 1 Mo; Cl to 1 Mo"}}, "at_the_top": {"bonds_to_the_slab_Å": {"Cl1–Mo(l)": [2.53], "Cl4–Mo(l)": [2.59, 2.6]}, "own_bonds_Å": {"Cl1–Si2": 2.2, "Si2–H3": 1.5, "Si2–Cl4": 2.24, "Si2–Cl5": 2.05}, "bader_charge_e": -0.45, "bader_charges_e": {"Cl1": -0.72, "Si2": 2.35, "H3": -0.6, "Cl4": -0.73, "Cl5": -0.74}, "work_function_eV": {"the_layer_alone": 4.19, "with_it": 3.82}, "wavenumbers_cm-1": "125i 20 32 43 74 104 141 145 164 177 296 522 596 668 2088", "structure_Å": "Cl1 0.00 0.00 5.02; Si2 -1.93 0.81 5.72; H3 -1.68 1.22 7.14; Cl4 -2.69 2.61 4.61; Cl5 -3.40 -0.62 5.70; Mo(l) -0.28 -0.45 2.55; Mo(l) -1.14 2.82 2.54; Mo(l) -4.23 2.44 2.54"}}, "notes": ["SiHCl3* is taken as it lands from the gas, with no full bond from its Si to the slab. A form with one may be much lower, and may be the one in which it lands on another face.", "On the clean face, the reactants are still whole on both sides of the saddle, so it only changes how they're bound.", "Past the top further bonds part, to give SiH* + 3 Cl*, so the path doesn't end at the equation's products."], "doubts": ["Some of these results are doubtful; see the notes after them."], "notes_on_the_results": {"doubts": ["In rev-vdW-DF2 3 of 4 starts of SiHCl3* didn't stay as they were. The lowest of those became SiH* + 3 Cl*, 6.63 eV below the given state, which may be short-lived.", "On PET-MAD 92 of 112 starts of SiHCl3* broke up, so it may split as it lands. Its state is only the lowest that stayed whole.", "In rev-vdW-DF2 2 of 3 starts of SiHCl2* didn't stay as they were. The lowest of those became SiCl* + Cl* + H*, 2.57 eV below the given state, which may be short-lived."]}, "run_times": ["a search for a fragment's layers with the learned potential PET-MAD (100 atoms): 3,486 s on 16 vCPUs (AMD EPYC).", "anneals by molecular dynamics, and relaxations with a learned potential, and not DFT (96 atoms): 92 s on one shared H100.", "relaxations with a learned potential, and not DFT (96 atoms): 1 s on one shared H100.", "rev-vdW-DF2 relaxation of a slab in our DFT code, 4 runs (96 atoms): 214 to 279 s each on 16 vCPUs (AMD EPYC).", "rev-vdW-DF2 single point on a slab in our DFT code, with a search for lower electronic states, 4 runs (96 to 101 atoms): 47 to 1,069 s each on 16 vCPUs (AMD EPYC, Intel Xeon).", "a search for a fragment's poses with the learned potential PET-MAD (101 atoms): 1,414 s on 16 vCPUs (Intel Xeon).", "a search for a step's saddles with the learned potential PET-MAD (101 atoms): 2,850 s on 16 vCPUs (Intel Xeon).", "rev-vdW-DF2 search for a saddle and its ends in our DFT code, with the learned potential PET-MAD choosing the steps, 2 runs (101 atoms): 3,357 to 12,642 s each on 16 vCPUs (AMD EPYC, Intel Xeon).", "r²SCAN+rVV10 single point on a slab in our DFT code, with a search for lower electronic states, 2 runs (96 to 101 atoms): 383 to 549 s each on 16 vCPUs (Intel Xeon).", "optB88-vdW single point on a slab in our DFT code, with a search for lower electronic states, 2 runs (96 to 101 atoms): 114 to 127 s each on 16 vCPUs (Intel Xeon).", "RPBE single point on a slab in our DFT code, with a search for lower electronic states, 2 runs (96 to 101 atoms): 61 to 122 s each on 16 vCPUs (AMD EPYC, Intel Xeon).", "rev-vdW-DF2 relaxation of a held top in our DFT code, with the learned potential PET-MAD choosing the steps, 2 runs (101 atoms): 225 to 302 s each on 16 vCPUs (Intel Xeon).", "rev-vdW-DF2 force constants of an adsorbate by finite differences in our DFT code (101 atoms): 941 s on 16 vCPUs (Intel Xeon)."]}